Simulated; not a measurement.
{"formula": "LiPb2CeSe4", "space_group": "P2/m", "property": "magnetic ground state among collinear orders", "method": {"name": "r²SCAN+rVV10", "program": "dft", "known_error": "On compounds of Ce, Yb and the actinides in our tests, it told rightly whether a magnet has a net moment or is an antiferromagnet in 29 of 41, and gave moments to 30 of 43 that have no magnetic order. Its competing phases and elements may have used any of our builds. Put on one zero, their energies agreed within 0.13 meV per atom in nine of ten, but about one magnetic run in fifty ended in another state."}, "notes": ["The moments are spins alone, and a site's is that within a sphere whose radius is about 0.4 of its atom's shortest bond.", "r²SCAN leaves the 4f electron of trivalent Ce at the Fermi level, which can make an insulator a metal. A partly filled 4f shell has several states in r²SCAN, and a calculation can end in one that is up to 0.1 eV per atom above the lowest.", "The ground state leaves out spin–orbit coupling, which may narrow or close its gap.", "The moment on Ce is the spin alone, without the orbital moment, which opposes the spin and is usually larger."], "caution": "Some of these results are doubtful; see the notes after them.", "structure": {"cell": {"a": 7.219, "b": 4.277, "c": 7.459, "beta": 108.84}, "sites": [["Li", "1a", 0, 0, 0], ["Pb", "1f", 0, 0.5, 0.5], ["Pb", "1g", 0.5, 0, 0.5], ["Ce", "1e", 0.5, 0.5, 0], ["Se", "2m", 0.2487, 0, 0.7658], ["Se", "2n", 0.2436, 0.5, 0.2345]], "relaxed_in": "r²SCAN+rVV10", "starting_structure": "a calculated one from the Alexandria database"}, "values": {"magnetic_order": "antiferromagnetic", "kind_of_order_is_decided_in_this_method": false, "net_moment_μB_per_formula_unit": 0.0, "site_moments_μB": {"Ce": [1.02, -1.02]}, "list_of_orders": [{"order": "the ground state's order (spins opposed in all of the Ce–Ce pairs at 4.28 Å, all at 7.22 Å and none at 7.46 Å)", "energy_meV_per_magnetic_atom": -0.7}, {"order": "spins opposed in all of the Ce–Ce pairs at 4.28 Å, none at 7.22 Å and all at 7.46 Å", "energy_meV_per_magnetic_atom": -0.6}, {"order": "spins opposed in none of the Ce–Ce pairs at 4.28 Å, all at 7.22 Å and none at 7.46 Å", "energy_meV_per_magnetic_atom": -0.5}, {"order": "spins opposed in none of the Ce–Ce pairs at 4.28 Å, none at 7.22 Å and all at 7.46 Å", "energy_meV_per_magnetic_atom": -0.4}, {"order": "parallel spins", "energy_meV_per_magnetic_atom": 0}]}, "ground_state": {"method": "r²SCAN+rVV10", "program": "dft", "energy_above_hull_meV_per_atom": null}, "notes_on_the_results": {"notes": ["By their coarse meshes of k-points, the list's energies can be several meV off.", "The lowest orders that were compared lie within 1 meV per magnetic atom of each other, so in this method the crystal would order only below about 10 K, if at all, unless other pairs of spins couple more strongly.", "The magnetic order is undecided, since the lowest states are too close to rank with confidence. One of them has a net moment of 1.0 μB per formula unit, and the values are for another. Spins are opposed in all of the Ce–Ce pairs at 4.28 Å. The spins form alternating (110) layers, 3.6 Å apart.", "This is the lowest state found from nine collinear starts. The list's distances and energies, per Ce, are from rougher runs with fewer k-points, on the structure relaxed from parallel spins. With the full k-points, and relaxed only where that promised a gain, this state lies 0.7 meV per Ce below parallel spins. Relaxing this order promised next to no gain, so its structure is the one to which the parallel start relaxed. The gap depends on the order: in r²SCAN+rVV10 and on the same k-points, another state, with a net moment of 1.0 μB per formula unit, has a gap that is 0.09 eV narrower. The list leaves out further states, from −0.4 up.", "Beside the open 4f shell of trivalent Ce, the gap in r²SCAN+rVV10 usually opens at the 4f levels, and one of this size was typically a third of HSE06's in our tests.", "The f electrons can settle in several states here, and a plain start needn't reach the lowest. So after a first relaxation and search of the magnetic orders, the DFT code searched for it, on coarse settings and with no symmetry imposed. The r²SCAN+rVV10 structure and order were then found again, starting from that search's orbitals. A lower state may still exist, as in a larger cell. The starts and orders that this record tells of are the second search's. Each search of the orbitals was also tried with a negligible U, of 10⁻⁶ eV, which can change where it ends. The crystal isn't compared with competing phases, since their orbitals weren't searched in that way. The ground state wasn't run with spin–orbit coupling, since such a run can't be started from chosen orbitals here."]}}